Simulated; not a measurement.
{"step": "Co(Cp)* + O* → Co* + cyclo[CH(O)CHCHCHCH]*", "abbreviations": {"Cp": "cyclopentadienyl, C5H5"}, "face": "Co(0001)", "about": "Part of a network of reactions for the thermal atomic layer deposition of Co on itself. The slab was cut from the crystal at rev-vdW-DF2's lattice (a = 2.478, c = 4.003 Å), and is 6.0 Å thick, with its lowest 50% of atoms held. It's a magnet in rev-vdW-DF2, with up to 1.7 μB on an atom, and the learned potentials that proposed its structures take no spin. In rev-vdW-DF2's tests of this slab with Cl, CO and an adatom, a finer k-mesh than the energies' moved an energy of adsorption by up to 0.02 eV (1.2%), a wider cell (where the site was the same) by 0.01 eV (0.7%), and more held layers by 0.02 eV (0.9%), where the percentages are of those energies' mean size. r²SCAN+rVV10 makes the clean slab a stronger magnet than rev-vdW-DF2 does (1.80 μB an atom against 1.67), and can stand apart on it: counted from CH₄ and H₂, it puts a C atom 0.67 eV higher, against at most 0.13 on the pure metals without spin.", "method": "Plane-wave PAW DFT in our DFT code. rev-vdW-DF2 made the structures and vibrations, from starts that learned potentials proposed, and r²SCAN+rVV10, optB88-vdW and RPBE are single points on those structures. optB88-vdW is close kin to rev-vdW-DF2, so their agreement shows little, and RPBE has no dispersion, so it binds large fragments too weakly. A star marks what is adsorbed. Each fragment is alone in its cell on a clean face, where a film that grows is crowded and rough. Energies are electronic, with no zero-point energy unless they say so. The slab is Co64, with its lowest 32 atoms held, in a cell of 0.85 nm² by 22.5 Å, with a dipole correction. Its k-mesh is 2×2 shifted for structures and 3×3 shifted for energies, which are extrapolated from a Gaussian smearing of 0.2 eV. Each energy had a search for lower electronic states. rev-vdW-DF2's also tested for a magnet, and the other methods have spin only where it found one. Wavenumbers are with the slab held still, so by the reduced mass the stretch of a bond to one of its atoms is too low, by up to about half where that atom is much the lighter. Reactants and products are each at their lowest found, and apart, from runs that aren't among those timed here. Atoms count as bonded within 1.22 times the sum of their covalent radii plus 0.1 Å, and hollows of different stacking aren't told apart.", "search": "The learned potential PET-MAD began 64 scans, and refined the lowest, which it also tried at 24 other places. Another learned potential climbed from 32 copies of the lowest tops. DFT tried 3 of the lowest paths, and a lower one may exist. Moves between sites and conformers are taken to be faster than the step. One calculator jumped between all these structures, which is the likely cause of any warning on its trajectory's energy.", "known_errors": ["Against 15 barriers of small molecules on Ru, Rh, Ir and NiAl, derived from measurements (three are those of functionals that match molecular beams, one of them RPBE), the mean absolute error was 0.41 eV (46% of the mean size) in rev-vdW-DF2, 0.50 (55%) in r²SCAN+rVV10, 0.35 (39%) in optB88-vdW and 0.16 (18%) in RPBE. On average rev-vdW-DF2 put the 7 from the gas 0.56 eV (77%) too low, the 5 splittings on the surface 0.29 eV (31%) too low and the 3 recombinations 0.28 eV (22%) too high. In rev-vdW-DF2, 29 differences between them of over 0.2 eV (0.87 on average) were 58% off, and 86% had the right sign. So rev-vdW-DF2 missed our pass mark (0.2 eV and 25%, with differences under 50% off and 85% right in sign). RPBE met it. Trends between faces are barely tested. No measured case had a halogen, a precursor or a large ligand, or was on Mo or a silicide.", "In all 26 whole reactions that were checked against tabulated enthalpies (of metal halides, carbonyls and RuO₄), all four methods put the way from the gaseous precursor to the film too far uphill, by a mean 1.6 to 1.9 eV a molecule (47% to 57% of the mean size). Their spread doesn't show this error, and how it's shared among the steps is unknown.", "A random 162 steps were searched again on PET-MAD alone, about three times as hard and from another seed. In rev-vdW-DF2 its top was over 0.1 eV lower (about 14% of a typical barrier) in 24, and that much higher in 11. Only 10 of the lower ones were converged saddles that lead to the products, and those were at most 0.5 eV lower.", "As a test of the program alone, VASP made r²SCAN+rVV10 single points on the same structures for 1099 steps of smaller fragments without spin. Its barriers differed from our DFT code's by a mean 0.004 eV (0.6% of their mean size), and by at most 0.03."], "outcome": "The top is a saddle that was converged on DFT's forces, with a negative curvature along its mode. DFT relaxations from its two sides gave the structures before and after it. Those could stop at 0.05 eV/Å, so either may be a shelf and no true minimum. It's the highest point of a path of several stages, not all of which DFT followed.", "top_above_the_reactants_eV": {"r²SCAN+rVV10": 2.37, "optB88-vdW": 2.41, "RPBE": 3.04}, "reaction_energy_eV": {"rev-vdW-DF2": 1.25, "r²SCAN+rVV10": 0.85, "optB88-vdW": 1.41, "RPBE": 1.85, "range": "1.00 eV, 75% of their mean size (0.56 eV without RPBE)", "signs": "agree"}, "rates": {"about": "By transition-state theory, at kT/h over the highest in free energy of the top and the two sides, with no tunnelling, diffusion or count of equivalent paths. Where two fragments meet, a constant is per site, and is to be multiplied by both coverages. The adsorbate's atoms vibrate harmonically on a rigid slab, with imaginary modes and those under 50 cm⁻¹ raised to that, which understates the entropy of what is loosely bound.", "°C": [200, 300, 400], "forward": {"rev-vdW-DF2_zero_point_change_to_the_top_eV": -0.14, "rev-vdW-DF2_prefactor_over_the_top_at_300_°C_per_s": "4.6e+11", "log10_rate_constant_per_s": {"rev-vdW-DF2": [-10.7, -6.8, -4.0], "r²SCAN+rVV10": [-12.1, -8.0, -5.0], "optB88-vdW": [-12.6, -8.3, -5.3], "RPBE": [-19.2, -13.8, -10.0], "range": [8.5, 7.0, 6.0], "range_without_RPBE": [1.9, 1.5, 1.3]}}, "backward": {"rev-vdW-DF2_zero_point_change_to_the_top_eV": -0.08, "rev-vdW-DF2_prefactor_over_the_top_at_300_°C_per_s": "8.2e+12", "log10_rate_constant_per_s": {"rev-vdW-DF2": [3.2, 4.9, 6.2], "r²SCAN+rVV10": [-2.5, 0.3, 2.2], "optB88-vdW": [3.1, 4.8, 6.1], "RPBE": [1.1, 3.2, 4.7], "range": [5.7, 4.6, 4.0], "range_without_RPBE": [5.7, 4.6, 4.0]}}}, "in_rev-vdW-DF2": {"apart": {"Co(Cp)*": "Co to 3 Co", "O*": "O to 3 Co", "Co*": "Co to 3 Co", "cyclo[CH(O)CHCHCHCH]*": "O to 3 Co; C to 1 Co (×5)"}, "along_the_path": {"before": {"eV_against_the_top_on_the_structures_mesh": -1.37, "parting_Co1–C4_Å": 2.11, "forming_C8–O12_Å": 2.79, "bonded": "Co to 4 Co; C to 2 Co; C to 1 Co (×4); O to 3 Co"}, "top": {"eV_against_the_top_on_the_structures_mesh": 0.0, "parting_Co1–C4_Å": 2.07, "forming_C8–O12_Å": 1.83, "bonded": "Co to 4 Co; C to 2 Co (×2); C to 1 Co (×3); O to 3 Co"}, "after": {"eV_against_the_top_on_the_structures_mesh": -0.33, "parting_Co1–C4_Å": 2.13, "forming_C8–O12_Å": 1.45, "bonded": "Co to 4 Co; C to 2 Co (×2); C to 1 Co (×3); O to 3 Co"}}, "at_the_top": {"bonds_to_the_slab_Å": {"Co1–Co(s)": [2.2, 2.21, 2.59, 2.59], "C2–Co(s)": [2.13, 2.34], "C4–Co(s)": [2.03], "C6–Co(s)": [2.14], "C8–Co(s)": [2.3], "C10–Co(s)": [2.25, 2.28], "O12–Co(s)": [1.88, 1.91, 2.05]}, "own_bonds_Å": {"Co1–C4": 2.07, "C2–C4": 1.48, "Co1–H5": 1.83, "C4–H5": 1.15, "C4–C6": 1.5, "C6–C8": 1.48, "C2–C10": 1.48, "C8–C10": 1.49}, "bader_charge_e": -1.18, "bader_charges_e": {"Co1": 0.18, "C2": -0.18, "C4": -0.22, "C6": -0.15, "C8": 0.12, "C10": -0.21, "O12": -0.92}, "work_function_eV": {"clean": 5.21, "with_it": 3.96}, "d_band_centre_of_the_bonded_atoms_when_clean_eV": -1.39, "moment_of_the_cell_μB": {"clean": 106.89, "with_it": 107.27}, "largest_move_of_a_slab_atom_Å": 0.17, "wavenumbers_cm-1": "411i 87 113 141 169 196 227 241 286 334 364 398 540 579 671 697 779 822 837 853 901 912 969 1005 1041 1071 1146 1198 1210 1277 1285 2441 3012 3027 3046 3056", "structure_Å": "Co1 0.00 0.00 1.65; C2 -0.66 -3.05 1.95; H3 -1.66 -2.93 2.37; C4 0.35 -1.99 2.11; H5 0.14 -1.25 2.97; C6 1.70 -2.64 2.09; H7 2.51 -2.17 2.67; C8 1.45 -4.08 2.30; H9 1.85 -4.59 3.19; C10 0.03 -4.36 1.97; H11 -0.45 -5.22 2.44; O12 2.62 -5.09 1.32; Co(s) 1.35 -0.05 -0.09; Co(s) 0.02 2.03 0.04; Co(s) -0.08 -2.10 0.13; Co(s) -1.38 -0.04 -0.07; Co(s) -1.23 -4.32 0.07; Co(s) 2.42 -2.20 0.13; Co(s) 1.18 -4.39 0.04; Co(s) 3.77 -4.35 0.03; Co(s) 2.44 -6.53 0.08"}}, "run_times": ["a search for a fragment's poses with the learned potential PET-MAD (75 atoms): 408 s on 16 vCPUs (AMD EPYC).", "a search for a step's saddles with the learned potential PET-MAD (76 atoms): 3,809 s on 16 vCPUs (Intel Xeon).", "rev-vdW-DF2 search for a saddle and its ends in our DFT code, with the learned potential PET-MAD choosing the steps, 2 runs (76 atoms): 692 to 3,028 s each on 16 vCPUs (AMD EPYC, Intel Xeon).", "rev-vdW-DF2 relaxation of a slab in our DFT code (64 atoms): 82 s on 16 vCPUs (Intel Xeon).", "rev-vdW-DF2 single point on a slab in our DFT code, with a search for lower electronic states, 3 runs (64 to 76 atoms): 138 to 294 s each on 16 vCPUs (AMD EPYC, Intel Xeon).", "r²SCAN+rVV10 single point on a slab in our DFT code, with a search for lower electronic states, 2 runs (64 to 76 atoms): 241 to 1,054 s each on 16 vCPUs (AMD EPYC, Intel Xeon).", "optB88-vdW single point on a slab in our DFT code, with a search for lower electronic states, 2 runs (64 to 76 atoms): 277 to 565 s each on 16 vCPUs (Intel Xeon).", "RPBE single point on a slab in our DFT code, with a search for lower electronic states, 2 runs (64 to 76 atoms): 124 to 135 s each on 16 vCPUs (AMD EPYC).", "searches for saddles and their ends with a learned potential, and not DFT (76 atoms): 18 s on one shared H100.", "rev-vdW-DF2 force constants of an adsorbate by finite differences in our DFT code, 2 runs (76 atoms): 558 to 932 s each on 16 vCPUs (AMD EPYC, Intel Xeon)."]}